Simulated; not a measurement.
{"material": "Ni₃B on c-BN(110)", "family": "contacts to nitride semiconductors", "design": {"semiconductor": "c-BN", "face": "(110)", "contact": "Ni3B"}, "name": "Ni₃B on c-BN(110)", "semiconductor": "c-BN", "semiconductor_face": "(110)", "contact": "Ni3B", "contact_structure": "relaxed from COD 8102955", "contact_space_group": "Pnma", "spin": "none, so any magnetic order is left out", "terminating_element": null, "segregated_element": null, "method": "Periodic cells of alternating semiconductor and contact, each with two interfaces and its own orientation of the contact, which takes the strain. The learned potential PET-MAD chose each cell's endings and arrangement. Our DFT code then relaxed all but the semiconductor's middle in r²SCAN (PAW, 480 eV). A barrier joins r²SCAN's Fermi level to the bulk's HSE06 band edges through the electrostatic potential in that middle, with spin–orbit coupling in the valence edge. It and the interface energy are means of the cell's two interfaces. The interface energy is against the bulk semiconductor and the strained contact, whose strain energy is the learned potential's, at the chemical potentials given, which are in the middle of any range that is left free, and against the pure element for any added atoms. That with no reservoir has each cell at the potentials that favour it least, of those that the two crystals allow. A relaxation has settled once its forces are under 0.12 eV/Å and the next step promises under 0.03 eV, or once they are under 0.35 eV/Å and two steps have gained under 0.03 eV.", "check_against_measurements": {"summary": "This method failed its comparison with measurements on such contacts. Against published electron barriers of 13 contacts on GaN and AlN, it was 1.16 eV off (root mean square), though studies of n-type and p-type layers differ by more than that among themselves. Within one study, the difference between two contacts was 1.00 eV off, which is worse than the 0.42 eV of predicting none. AlGaN₂, BN, most compounds and interface energies are unchecked. That comparison came before the search was made to favour stoichiometric faces, and a rerun of most of its cases was still worse than predicting none. The calculated gaps of GaN and AlN are 3.15 and 5.61 eV, against a measured 3.43 (Liu et al., MRS Proceedings) and 6.02 (Physical Review B 82, 075208, 2010). So these values are this method's, and aren't known to be a real contact's.", "properties": {}}, "notes": ["with one cell, the barrier is that of the arrangement found, and another search could give a different one", "every interface is clean and at 0 K; the search lets the outer 3 to 4 Å of each crystal mix, which for a reactive metal can take up most or all of the contact, as that may be only 11 Å thick", "the search is short and can miss the lowest arrangement, and the barriers have no image lowering or band bending", "the k-mesh is shifted to leave out the zone's centre, so states at a band's very edge aren't sampled; a negative barrier means that the Fermi level lies in the band, and its size is rough", "VASP supplied the band edges' small steps from the k-mesh to the true extrema, and the spin–orbit shift", "in choosing the cells, any more or less N than a stoichiometric face has was priced at whichever end of the semiconductor's range of chemical potentials favours it least"], "electron_barrier_eV": 2.78, "hole_barrier_eV": 3.01, "hse06_band_gap_eV": 5.78, "interface_energy_J_per_m2": 4.14, "interface_energy_with_no_reservoir_J_per_m2": 4.14, "values_are": "means over the cells", "cells_without_a_result": 0, "barrier_standard_error_eV": 0.27, "barrier_standard_error_is": "from the 0.27 eV by which such a contact's cells usually scatter", "chemical_potentials_against_the_elements_eV": {"B": -0.48, "N": -2.16, "Ni": -0.16}, "cells": [{"contact_face": "(100)", "contact_strains_percent": [1.9, -4.6], "area_angstrom2": 27.7, "formula": "B58N48Ni30", "electron_barrier_eV": 2.78, "hole_barrier_eV": 3.01, "interface_energy_J_per_m2": 4.14, "k_mesh": [6, 4, 1], "largest_force_eV_per_angstrom": 0.334, "relaxation_settled": true, "thickest_mixed_layer_angstrom": 0.0, "contact_atoms": 40, "contact_atoms_over_3.6_angstrom_from_the_semiconductors": 26, "structure_from_the_learned_potential": {"lattice_angstrom": [[2.555, 3.613, 0.0], [-5.11, 3.613, 0.0], [-0.003, 1.793, 34.268]], "species": ["Ni", "Ni", "B", "Ni", "Ni", "Ni", "Ni", "B", "Ni", "N", "N", "N", "B", "B", "B", "N", "B", "N", "B", "N", "B", "N", "B", "N", "N", "B", "B", "N", "B", "B", "B", "N", "N", "N", "B", "B", "N", "N", "B", "N", "N", "N", "B", "B", "B", "N", "N", "N", "B", "B", "B", "N", "N", "N", "B", "B", "B", "N", "N", "N", "B", "B", "B", "N", "N", "N", "B", "B", "B", "N", "N", "N", "B", "B", "B", "N", "N", "B", "B", "B", "N", "N", "B", "B", "N", "N", "B", "B", "B", "B", "N", "N", "N", "B", "N", "B", "N", "B", "N", "B", "B", "B", "N", "N", "N", "Ni", "B", "Ni", "Ni", "Ni", "Ni", "B", "Ni", "Ni", "B", "Ni", "Ni", "Ni", "Ni", "B", "Ni", "Ni", "B", "Ni", "Ni", "Ni", "Ni", "B", "Ni", "Ni", "B", "Ni", "Ni", "Ni", "Ni", "B"], "cartesian_positions_angstrom": [[0.354, 1.424, -13.3], [-1.546, 4.085, -12.895], [1.803, 3.393, -12.587], [-3.736, 3.117, -12.431], [-1.804, 1.727, -12.253], [0.129, 3.066, -11.436], [-2.857, 5.242, -11.263], [-2.411, 3.309, -11.023], [-0.138, 0.599, -10.877], [-2.539, 2.63, -9.628], [-2.557, 6.305, -9.549], [0.002, 2.665, -9.515], [-1.231, 1.823, -9.5], [-1.31, 5.511, -9.481], [1.266, 1.867, -9.468], [-1.292, 4.492, -8.349], [-2.561, 3.597, -8.307], [-3.828, 4.478, -8.296], [-0.003, 3.611, -8.298], [-1.282, 0.877, -8.293], [-0.005, 0.002, -8.27], [-2.558, 2.698, -7.038], [-1.285, 5.417, -7.01], [-0.005, 2.699, -7.018], [-2.564, 6.314, -7.02], [-3.835, 5.408, -6.998], [-1.281, 1.8, -7.0], [-1.276, 4.51, -5.756], [-2.554, 3.61, -5.739], [0.002, 3.607, -5.734], [-0.006, -0.002, -5.729], [-3.835, 4.509, -5.746], [-1.282, 0.902, -5.745], [-2.561, 6.324, -4.468], [-1.28, 5.424, -4.466], [1.276, 1.804, -4.461], [-2.556, 2.711, -4.471], [-0.003, 2.708, -4.468], [-1.28, 1.806, -4.461], [-1.278, 4.517, -3.194], [-3.832, 4.517, -3.194], [-1.278, 0.903, -3.194], [-2.555, 3.613, -3.194], [-5.11, 3.613, -3.194], [0.0, 3.613, -3.194], [-2.555, 2.71, -1.916], [-2.555, 6.323, -1.916], [0.0, 2.71, -1.916], [-1.278, 5.42, -1.916], [1.278, 1.807, -1.916], [-1.278, 1.807, -1.916], [-1.278, 4.517, -0.639], [-3.832, 4.517, -0.639], [-1.278, 0.903, -0.639], [-2.555, 3.613, -0.639], [0.0, 0.0, -0.639], [0.0, 3.613, -0.639], [-2.555, 2.71, 0.639], [-2.555, 6.323, 0.639], [0.0, 2.71, 0.639], [-1.278, 5.42, 0.639], [-3.832, 5.42, 0.639], [-1.278, 1.807, 0.639], [-1.278, 4.517, 1.916], [-3.832, 4.517, 1.916], [-1.278, 0.903, 1.916], [-2.555, 3.613, 1.916], [-5.11, 3.613, 1.916], [0.0, 3.613, 1.916], [-2.555, 2.71, 3.194], [-2.555, 6.323, 3.194], [0.0, 2.71, 3.194], [-1.278, 5.42, 3.194], [1.278, 1.807, 3.194], [-1.278, 1.807, 3.194], [-1.28, 4.52, 4.467], [-3.834, 4.52, 4.467], [-0.005, 3.613, 4.465], [0.001, 0.002, 4.464], [-2.556, 3.616, 4.458], [-1.282, 0.901, 4.471], [-2.558, 6.315, 5.737], [-1.282, 5.417, 5.731], [1.28, 1.801, 5.736], [-2.561, 2.704, 5.738], [-0.0, 2.699, 5.751], [-1.281, 1.803, 5.741], [0.004, -0.015, 6.994], [-2.554, 3.597, 6.995], [0.001, 3.602, 7.006], [-3.832, 4.501, 7.013], [-1.278, 4.498, 7.014], [-1.274, 0.885, 7.037], [-1.277, 5.412, 8.27], [-2.558, 6.289, 8.287], [1.275, 1.798, 8.295], [-2.545, 2.666, 8.287], [-1.273, 1.793, 8.303], [-0.005, 2.682, 8.338], [-2.566, 3.667, 9.463], [-5.06, 3.623, 9.496], [-0.032, 3.695, 9.478], [-3.828, 4.47, 9.514], [-1.278, 4.49, 9.552], [1.295, 4.431, 9.619], [-1.414, 6.008, 10.876], [-1.136, 1.493, 11.02], [-1.583, 3.426, 11.261], [-3.704, 4.86, 11.436], [2.024, 3.52, 12.246], [0.091, 4.907, 12.426], [-2.032, 5.184, 12.582], [-0.276, 2.264, 12.893], [-3.481, 3.217, 13.296], [0.778, 3.722, 13.848], [-1.334, 4.127, 14.17], [-3.265, 5.552, 14.1], [-2.012, 1.907, 14.873], [-0.047, 0.571, 14.856], [-3.075, 3.792, 15.185], [0.335, 3.123, 15.69], [-1.611, 5.856, 15.959], [-0.777, 1.583, 16.448], [-1.833, 3.451, 16.746], [-3.782, 4.819, 16.776], [1.999, 3.451, 17.518], [0.05, 4.818, 17.489], [-2.055, 5.197, 17.816], [-0.336, 2.24, 18.305], [-3.496, 3.124, 18.572], [0.758, 3.789, 19.08], [-1.325, 4.183, 19.408], [-3.291, 5.52, 19.39], [-1.988, 1.936, 20.163], [-0.055, 0.511, 20.096], [-3.055, 3.723, 20.415]]}, "structure_relaxed_in_r2scan": {"lattice_angstrom": [[2.555, 3.613, 0.0], [-5.11, 3.613, 0.0], [-0.02, 1.782, 34.262]], "species": ["Ni", "Ni", "B", "Ni", "Ni", "Ni", "Ni", "B", "Ni", "N", "N", "N", "B", "B", "B", "N", "B", "N", "B", "N", "B", "N", "B", "N", "N", "B", "B", "N", "B", "B", "B", "N", "N", "N", "B", "B", "N", "N", "B", "N", "N", "N", "B", "B", "B", "N", "N", "N", "B", "B", "B", "N", "N", "N", "B", "B", "B", "N", "N", "N", "B", "B", "B", "N", "N", "N", "B", "B", "B", "N", "N", "N", "B", "B", "B", "N", "N", "B", "B", "B", "N", "N", "B", "B", "N", "N", "B", "B", "B", "B", "N", "N", "N", "B", "N", "B", "N", "B", "N", "B", "B", "B", "N", "N", "N", "Ni", "B", "Ni", "Ni", "Ni", "Ni", "B", "Ni", "Ni", "B", "Ni", "Ni", "Ni", "Ni", "B", "Ni", "Ni", "B", "Ni", "Ni", "Ni", "Ni", "B", "Ni", "Ni", "B", "Ni", "Ni", "Ni", "Ni", "B"], "cartesian_positions_angstrom": [[0.394, 1.458, -13.297], [-1.522, 4.135, -12.939], [1.833, 3.414, -12.611], [-3.703, 3.152, -12.437], [-1.759, 1.797, -12.298], [0.165, 3.156, -11.433], [-2.796, 5.251, -11.257], [-2.36, 3.311, -11.034], [-0.125, 0.647, -10.924], [-2.515, 2.666, -9.625], [-2.543, 6.337, -9.541], [0.014, 2.693, -9.521], [-1.213, 1.818, -9.542], [-1.298, 5.531, -9.506], [1.277, 1.883, -9.499], [-1.274, 4.518, -8.342], [-2.545, 3.621, -8.329], [-3.811, 4.512, -8.303], [0.013, 3.631, -8.316], [-1.266, 0.899, -8.29], [0.012, 0.024, -8.295], [-2.545, 2.717, -7.036], [-1.27, 5.431, -7.029], [0.007, 2.713, -7.013], [-2.54, 6.332, -7.015], [-3.817, 5.429, -7.022], [-1.27, 1.813, -7.023], [-1.263, 4.524, -5.754], [-2.548, 3.628, -5.757], [0.01, 3.615, -5.747], [0.003, 0.009, -5.745], [-3.83, 4.528, -5.746], [-1.274, 0.912, -5.743], [-2.553, 6.33, -4.471], [-1.275, 5.425, -4.47], [1.281, 1.81, -4.466], [-2.548, 2.714, -4.48], [0.006, 2.716, -4.468], [-1.268, 1.81, -4.469], [-1.278, 4.517, -3.194], [-3.832, 4.517, -3.194], [-1.278, 0.903, -3.194], [-2.555, 3.613, -3.194], [-5.11, 3.613, -3.194], [0.0, 3.613, -3.194], [-2.555, 2.71, -1.916], [-2.555, 6.323, -1.916], [0.0, 2.71, -1.916], [-1.278, 5.42, -1.916], [1.278, 1.807, -1.916], [-1.278, 1.807, -1.916], [-1.278, 4.517, -0.639], [-3.832, 4.517, -0.639], [-1.278, 0.903, -0.639], [-2.555, 3.613, -0.639], [0.0, 0.0, -0.639], [0.0, 3.613, -0.639], [-2.555, 2.71, 0.639], [-2.555, 6.323, 0.639], [0.0, 2.71, 0.639], [-1.278, 5.42, 0.639], [-3.832, 5.42, 0.639], [-1.278, 1.807, 0.639], [-1.278, 4.517, 1.916], [-3.832, 4.517, 1.916], [-1.278, 0.903, 1.916], [-2.555, 3.613, 1.916], [-5.11, 3.613, 1.916], [0.0, 3.613, 1.916], [-2.555, 2.71, 3.194], [-2.555, 6.323, 3.194], [0.0, 2.71, 3.194], [-1.278, 5.42, 3.194], [1.278, 1.807, 3.194], [-1.278, 1.807, 3.194], [-1.279, 4.517, 4.464], [-3.828, 4.517, 4.462], [-0.002, 3.615, 4.473], [0.005, 0.001, 4.47], [-2.554, 3.614, 4.466], [-1.276, 0.901, 4.473], [-2.555, 6.319, 5.738], [-1.274, 5.416, 5.742], [1.282, 1.795, 5.748], [-2.552, 2.708, 5.737], [0.006, 2.705, 5.751], [-1.275, 1.804, 5.756], [0.004, -0.006, 7.019], [-2.548, 3.611, 7.013], [0.001, 3.612, 7.026], [-3.832, 4.51, 7.018], [-1.27, 4.512, 7.014], [-1.273, 0.896, 7.039], [-1.275, 5.436, 8.289], [-2.552, 6.31, 8.287], [1.284, 1.817, 8.317], [-2.54, 2.694, 8.295], [-1.272, 1.804, 8.329], [-0.003, 2.703, 8.34], [-2.563, 3.681, 9.492], [-5.056, 3.617, 9.536], [-0.031, 3.712, 9.504], [-3.828, 4.488, 9.515], [-1.272, 4.522, 9.536], [1.304, 4.459, 9.623], [-1.413, 6.053, 10.918], [-1.097, 1.492, 11.03], [-1.532, 3.432, 11.253], [-3.678, 4.942, 11.429], [2.057, 3.585, 12.292], [0.115, 4.941, 12.432], [-2.013, 5.204, 12.606], [-0.259, 2.31, 12.929], [-3.456, 3.245, 13.292], [0.777, 3.752, 13.87], [-1.319, 4.15, 14.171], [-3.267, 5.56, 14.09], [-2.009, 1.932, 14.895], [-0.04, 0.589, 14.854], [-3.06, 3.807, 15.19], [0.354, 3.148, 15.711], [-1.603, 5.88, 15.947], [-0.768, 1.603, 16.445], [-1.812, 3.486, 16.74], [-3.764, 4.85, 16.758], [2.02, 3.486, 17.517], [0.068, 4.849, 17.499], [-2.045, 5.216, 17.811], [-0.327, 2.264, 18.309], [-3.48, 3.146, 18.544], [0.77, 3.802, 19.067], [-1.32, 4.198, 19.401], [-3.289, 5.541, 19.361], [-1.993, 1.942, 20.164], [-0.045, 0.533, 20.084], [-3.059, 3.748, 20.386]]}}], "run_times": ["structure search with the learned potential PET-MAD (136 atoms): 1,083 s on 16 vCPUs (AMD EPYC).", "r²SCAN relaxation in our DFT code (136 atoms): 208 s on 16 vCPUs (Intel Xeon).", "r²SCAN single point in our DFT code (136 atoms): 943 s on 16 vCPUs (Intel Xeon)."]}